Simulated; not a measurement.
{"formula": "La3Cu3Au2", "space_group": "Cmcm", "property": "Mössbauer parameters", "of": {"nucleus": "197Au"}, "method": {"name": "r²SCAN", "program": "dft", "known_error": "Those of linear gold(I) were 11 to 38% too small, and those of square-planar gold(III) up to 1.9 mm/s off, most of all where the measured one is near zero."}, "notes": ["Spin–orbit coupling is left out, which can move the gradients at and beside Au. In our tests it moved some heavy elements' by next to nothing, and Bi's in Bi₂Se₃ by over half.", "The line was fitted to shifts from −1.47 to +2.45 mm/s, so one outside that range may be further off."], "values": {"sites": {"Au": {"isomer_shift_mm_per_s": null, "quadrupole_splitting_mm_per_s": 3.16, "Vzz_1e21_V_per_m2": 29.7, "asymmetry": 0.15, "Vzz_axis": "at 86° to its shortest bond (to Cu)"}}}, "structure": {"cell": {"a": 4.425, "b": 10.763, "c": 15.682}, "sites": [["La", "4c", 0, 0.1152, 0.25], ["La", "8f", 0, 0.3867, 0.092], ["Cu", "4c", 0, 0.8291, 0.25], ["Cu", "8f", 0, 0.0903, 0.0469], ["Au", "8f", 0, 0.318, 0.612]], "relaxed_in": "r²SCAN", "starting_structure": "a calculated one from the Alexandria database"}, "ground_state": {"method": "r²SCAN", "program": "dft", "energy_above_hull_meV_per_atom": 48, "magnetic_order": "none"}, "notes_on_the_results": {"notes": ["The parameters are for atoms at rest. Velocities are for the γ ray of 77.3 keV. The splitting has the sign of eQVzz, for the ground level's tabulated quadrupole moment Q of +547 mb (Stone, IAEA, INDC(NDS)-0833, 2021).", "At Au the isomer shift comes out as +6.62 mm/s.", "By Löwdin's projections in the DFT code, Au's d orbitals hold 9.60 electrons, and dxy + dx²−y² − (dxz + dyz)/2 − dz² is 0.00, with z along the axis of Vzz. These counts move charge from anions to cations, so they compare only between sites with like neighbours, and to about 0.03 electron. A positive imbalance makes Vzz more positive, but uneven p orbitals, which aren't counted, often outweigh it.", "The isomer shift is against a source in Pt, from the density at the nucleus by a straight line that is fitted to the measured shifts of 12 sites. It misses those by nearly a fifth of their range, so the shift isn't given as a value."]}, "run_times": {"this_property": ["r²SCAN single point with electric field gradients (16 atoms, 576 k-points): 2.9 min on 4 vCPUs (Intel Xeon).", "r²SCAN single point with electric field gradients on a coarser k-mesh as a check (16 atoms, 288 k-points): 55 s on 4 vCPUs (Intel Xeon).", "r²SCAN single point (16 atoms, 288 k-points): 22 s on 16 vCPUs (AMD EPYC).", "Together these used 21 vCPU-minutes."]}}